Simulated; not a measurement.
{"formula": "YSc3In4", "space_group": "Pmma", "property": "core-level shift in X-ray photoemission", "of": {"line": "Y 3d", "reference": "yttrium, in space group 194"}, "method": {"name": "r²SCAN without spin–orbit coupling, with a core electron lifted to the Fermi level on one atom in a supercell of 64 atoms, and the valence electrons relaxed (ΔSCF). Our own script subtracts the reference crystal's result", "program": "VASP 6.6.1", "known_error": "Our only tests on magnets were ten lines of Fe, Co, Ni, NiO, Co₃Sn₂S₂, CuBi₂O₄ and VN (to which r²SCAN gives moments), of which divalent Cu's lay 1.5 eV below the measured one, and the others from 0.7 below to 0.4 above, while in ionic oxides without moments most lines were about 1 eV too high."}, "notes": ["A positive shift is a higher binding energy than the reference's. The initial-state part is from the level's depth in the ground state, and the screening part is positive where the hole is screened less well than in the reference. Satellites, vibrations and surfaces are left out.", "The level's depth is from the crystal's own cell, and the screening part from two runs of the supercell with the same settings, with the hole and without. There the hole's atom is a species of its own, and the others may have softer PAW files.", "The reference was calculated at its measured structure."], "caution": "The crystal's structure or ground state is in some doubt; see the notes after the results.", "structure": {"cell": {"a": 10.449, "b": 6.59, "c": 5.421}, "sites": [["Y", "2a", 0, 0, 0], ["Sc", "2b", 0, 0.5, 0], ["Sc", "2e", 0.25, 0, 0.3977], ["Sc", "2f", 0.25, 0.5, 0.377], ["In", "4h", 0, 0.2599, 0.5], ["In", "4k", 0.25, 0.2605, 0.8776]], "relaxed_in": "r²SCAN", "starting_structure": "a calculated one from the Alexandria database"}, "values": {"binding_energy_from_the_fermi_level_eV": 155.79, "binding_energy_shift_eV": -0.01, "initial_state_part_eV": 0.03, "screening_part_eV": -0.04, "counted_from": "the Fermi level", "reference_counted_from": "the Fermi level"}, "ground_state": {"method": "r²SCAN", "program": "our DFT code", "energy_above_hull_meV_per_atom": 33, "magnetic_order": "antiferromagnetic", "kind_of_order_is_decided_in_this_method": false}, "notes_on_the_results": {"notes": ["The spins were started in the crystal's antiferromagnetic order. The reference, yttrium, is calculated with no moments allowed, so any shift includes what the moments themselves do. The hole changes its atom's valence moment from 0.2 to 0.7 μB. A real line then has satellites, and this is the energy of its best screened part.", "The remaining notes are on the crystal's structure and ground state.", "The magnetic order is undecided, since the lowest states are too close to rank with confidence. DFT often gives a metal weak moments that the real one lacks, so this one's may not be real."]}, "run_times": {"this_property": ["VASP, r²SCAN ground state with its core levels, 2 runs: 54 s (2 atoms, 3,888 k-points) and 2.2 h (32 atoms, 128 k-points, spin-polarised) on 16 vCPUs (Intel Xeon).", "VASP, r²SCAN ΔSCF core-level binding energy from a ground state and a core-hole run, 2 runs: 9.4 min (36 atoms, 3×3×3 k-mesh) and 84 min (64 atoms, 16 k-points, spin-polarised) on 16 vCPUs (AMD EPYC).", "Together these used 60 vCPU-hours.", "Its runs, timed or not, include those on its reference."]}}